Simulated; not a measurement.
{"step": "Ti(CH3)Cl3* + AlI3* → Ti(CH3)Cl2* + AlClI3*", "face": "γ-TiAl(110)", "about": "Part of a network of reactions for the thermal atomic layer deposition of TiAl on itself. The slab was cut from the crystal at rev-vdW-DF2's lattice (a = 2.808, c = 4.064 Å), and is 8.4 Å thick, with its lowest 57% of atoms held and Al outermost. Its indices are those of the usual four-atom cell, whose a is √2 times that one. In rev-vdW-DF2 it had the lowest surface energy, by only 1 to 3%, of 8 endings of 5 low-index faces that aren't polar, each in its smallest cell, at chemical potentials midway between those of the film's equilibria with its two neighbouring solids. In rev-vdW-DF2's tests of this slab with Cl, CO and an adatom, a finer k-mesh than the energies' moved an energy of adsorption by up to 0.02 eV (1.3%), a wider cell (where the site was the same) by 0.02 eV (1.4%), and more held layers by 0.09 eV (6.0%), where the percentages are of those energies' mean size. The film is taken to be this form of the crystal, though it may grow in another, or be amorphous. The clean slab has no moment in rev-vdW-DF2, but r²SCAN+rVV10 has a magnetic state that is 5 meV an atom lower, which isn't used.", "method": "Plane-wave PAW DFT in our DFT code. rev-vdW-DF2 made the structures and vibrations, from starts that learned potentials proposed, and r²SCAN+rVV10, optB88-vdW and RPBE are single points on those structures. optB88-vdW is close kin to rev-vdW-DF2, so their agreement shows little, and RPBE has no dispersion, so it binds large fragments too weakly. A star marks what is adsorbed. Each fragment is alone in its cell on a clean face, where a film that grows is crowded and rough. Energies are electronic, with no zero-point energy unless they say so. The slab is Al48Ti36, with its lowest 48 atoms held, in a cell of 1.37 nm² by 27.5 Å, with a dipole correction. Its k-mesh is 2×2 shifted for structures and 3×3 for energies, which are extrapolated from a Gaussian smearing of 0.2 eV. Each energy had a search for lower electronic states. rev-vdW-DF2's also tested for a magnet, and the other methods have spin only where it found one. Wavenumbers are with the slab held still, so by the reduced mass the stretch of a bond to one of its atoms is too low, by up to about half where that atom is much the lighter. Reactants and products are each at their lowest found, and apart, from runs that aren't among those timed here. For a metal complex that any cycle doses, a whole silane, H2, O2, O3 and N2O, that is only among the forms in which it lands from the gas. Atoms count as bonded within 1.22 times the sum of their covalent radii plus 0.1 Å, and hollows of different stacking aren't told apart.", "search": "The learned potential PET-MAD began 36 scans and 80 guesses with the bonds half made, and refined the lowest. Another learned potential climbed from 32 copies of the lowest tops. DFT tried 1 of the lowest paths, and a lower one may exist. Moves between sites and conformers are taken to be faster than the step. One calculator jumped between all these structures, which is the likely cause of any warning on its trajectory's energy.", "known_errors": ["Against 15 barriers of small molecules on Ru, Rh, Ir and NiAl, derived from measurements (three are those of functionals that match molecular beams, one of them RPBE), the mean absolute error was 0.41 eV (46% of the mean size) in rev-vdW-DF2, 0.50 (55%) in r²SCAN+rVV10, 0.35 (39%) in optB88-vdW and 0.16 (18%) in RPBE. On average rev-vdW-DF2 put the 7 from the gas 0.56 eV (77%) too low, the 5 splittings on the surface 0.29 eV (31%) too low and the 3 recombinations 0.28 eV (22%) too high. In rev-vdW-DF2, 29 differences between them of over 0.2 eV (0.87 on average) were 58% off, and 86% had the right sign. So rev-vdW-DF2 missed our pass mark (0.2 eV and 25%, with differences under 50% off and 85% right in sign). RPBE met it. Trends between faces are barely tested. No measured case had a halogen, a precursor or a large ligand, or was on Mo or a silicide.", "In all 26 whole reactions that were checked against tabulated enthalpies (of metal halides, carbonyls and RuO₄), all four methods put the way from the gaseous precursor to the film too far uphill, by a mean 1.6 to 1.9 eV a molecule (47% to 57% of the mean size). Their spread doesn't show this error, and how it's shared among the steps is unknown.", "A random 162 steps were searched again on PET-MAD alone, about three times as hard and from another seed. In rev-vdW-DF2 its top was over 0.1 eV lower (about 14% of a typical barrier) in 24, and that much higher in 11. Only 10 of the lower ones were converged saddles that lead to the products, and those were at most 0.5 eV lower.", "As a test of the program alone, VASP made r²SCAN+rVV10 single points on the same structures for 1099 steps of smaller fragments without spin. Its barriers differed from our DFT code's by a mean 0.004 eV (0.6% of their mean size), and by at most 0.03."], "outcome": "On the lowest proposed path DFT couldn't converge this step's saddle, so the barrier is only an estimate, which may be too high or too low. The top is no stationary point: DFT relaxed it with its reacting coordinates held where PET-MAD's path was highest, and with springs on any other bond within the adsorbate that was about to part. Its distances from the slab were held too, as a first relaxation slid away from that point or was otherwise unsound. ", "in_rev-vdW-DF2": {"apart": {"Ti(CH3)Cl3*": "Ti to 4 Al and 1 Ti; C to 1 Al; Cl to 1 Al (×3)", "AlClI3*": "Al to 2 Al and 2 Ti; Cl to 1 Al and 2 Ti; I to 1 Al (×2); I to 2 Al and 2 Ti", "Ti(CH3)Cl2*": "Ti to 4 Al and 1 Ti; C to 1 Al; Cl to 1 Al (×2)"}, "at_the_top": {"bonds_to_the_slab_Å": {"Cl8–Al(s)": [2.72], "Al9–Ti(s)": [2.66], "Al9–Al(s)": [2.79, 2.85, 2.96, 3.02], "I10–Al(s)": [2.83], "I11–Al(s)": [2.71], "I12–Al(s)": [2.98]}, "own_bonds_Å": {"Ti1–C2": 2.05, "Ti1–Cl6": 2.19, "Ti1–Cl7": 2.2, "Ti1–Cl8": 2.26, "Al9–I10": 2.72, "Al9–I11": 3.12, "Al9–I12": 2.67}, "bader_charge_e": -1.56, "bader_charges_e": {"Ti1": 1.84, "C2": -0.45, "Cl6": -0.52, "Cl7": -0.54, "Cl8": -0.67, "Al9": 0.81, "I10": -0.69, "I11": -0.67, "I12": -0.69}, "work_function_eV": {"clean": 4.29, "with_it": 4.77}, "d_band_centre_of_the_bonded_atoms_when_clean_eV": 1.13, "moment_of_the_cell_μB": 0.15, "largest_move_of_a_slab_atom_Å": 0.15, "wavenumbers_cm-1": "26i 22i 10i 13 21 28 29 40 52 55 59 68 73 92 94 100 101 114 127 143 147 182 268 275 313 412 461 499 520 571 1045 1315 1338 2822 2955 3007"}}, "notes": ["AlI3* has no energy, as it relaxed to AlI2* + I*.", "Past the top further bonds part, to give Ti(CH3)Cl2I* + AlClI* + I*, so the path doesn't end at the equation's products, and any backward rate follows only from detailed balance."], "doubts": ["Some of these results are doubtful; see the notes after them."], "notes_on_the_results": {"doubts": ["AlClI3* is 0.14 eV higher in rev-vdW-DF2 in the lowest pose found with no bond past the usual limit.", "Ti(CH3)Cl2* has a moment, but r²SCAN+rVV10 would make the whole slab a magnet. So that method ran without spin, and its energy includes rev-vdW-DF2's change with spin, of -0.01 eV.", "Ti(CH3)Cl2* has a moment in RPBE that differs from rev-vdW-DF2's by over 2 μB, so that energy may include the slab's own magnetism.", "The top has a moment, but r²SCAN+rVV10 would make the whole slab a magnet. So that method ran without spin, and its energy includes rev-vdW-DF2's change with spin, of -0.00 eV.", "The top has a moment in RPBE that differs from rev-vdW-DF2's by over 2 μB, so that energy may include the slab's own magnetism.", "The top had the program's warning on its electronic state: unconfirmed state."]}, "run_times": ["a search for a fragment's poses with the learned potential PET-MAD (92 atoms): 930 s on 16 vCPUs (AMD EPYC).", "a search for a step's saddles with the learned potential PET-MAD (96 atoms): 2,972 s on 16 vCPUs (AMD EPYC).", "rev-vdW-DF2 search for a saddle and its ends in our DFT code, with the learned potential PET-MAD choosing the steps (96 atoms): 5,021 s on 16 vCPUs (AMD EPYC).", "rev-vdW-DF2 relaxation of a slab in our DFT code (84 atoms): 24 s on 16 vCPUs (AMD EPYC).", "rev-vdW-DF2 single point on a slab in our DFT code, with a search for lower electronic states, 4 runs (84 to 96 atoms): 22 to 558 s each on 16 vCPUs (AMD EPYC, Intel Xeon).", "r²SCAN+rVV10 single point on a slab in our DFT code, with a search for lower electronic states, 2 runs (84 to 96 atoms): 122 to 187 s each on 16 vCPUs (AMD EPYC).", "optB88-vdW single point on a slab in our DFT code, with a search for lower electronic states, 2 runs (84 to 96 atoms): 37 to 453 s each on 16 vCPUs (AMD EPYC).", "RPBE single point on a slab in our DFT code, with a search for lower electronic states, 2 runs (84 to 96 atoms): 27 to 1,756 s each on 16 vCPUs (AMD EPYC).", "searches for saddles and their ends with a learned potential, and not DFT (96 atoms): 15 s on one shared H100.", "rev-vdW-DF2 relaxation of a held top in our DFT code, with the learned potential PET-MAD choosing the steps (96 atoms): 190 s on 16 vCPUs (AMD EPYC).", "rev-vdW-DF2 force constants of an adsorbate by finite differences in our DFT code, 2 runs (96 atoms): 991 to 1,699 s each on 16 vCPUs (AMD EPYC, Intel Xeon)."]}